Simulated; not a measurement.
{"step": "MoOCl4* + SiH3* → MoOCl3* + SiH3Cl*", "face": "Mo(321)", "about": "Part of a network of reactions for the thermal atomic layer deposition of Mo on itself. The slab was cut from the crystal at rev-vdW-DF2's lattice (a = 3.149 Å), and is 8.2 Å thick, with its lowest 45% of atoms held. It has narrow (110) terraces, between close-packed steps. In rev-vdW-DF2's tests of this slab with Cl, CO and an adatom, a finer k-mesh than the energies' moved an energy of adsorption by up to 0.02 eV (0.9%), a wider cell (where the site was the same) by 0.010 eV (0.5%), and more held layers by 0.007 eV (0.4%), where the percentages are of those energies' mean size.", "method": "Plane-wave PAW DFT in our DFT code. rev-vdW-DF2 made the structures and vibrations, from starts that learned potentials proposed, and r²SCAN+rVV10, optB88-vdW and RPBE are single points on those structures. optB88-vdW is close kin to rev-vdW-DF2, so their agreement shows little, and RPBE has no dispersion, so it binds large fragments too weakly. A star marks what is adsorbed. Each fragment is alone in its cell on a clean face, where a film that grows is crowded and rough. Energies are electronic, with no zero-point energy unless they say so. The slab is Mo66, with its lowest 30 atoms held, in a cell of 1.11 nm² by 25 Å, with a dipole correction. Its k-mesh is 2×2 shifted for structures and 3×3 for energies, which are extrapolated from a Gaussian smearing of 0.2 eV. Each energy had a search for lower electronic states. rev-vdW-DF2's also tested for a magnet, and the other methods have spin only where it found one. Wavenumbers are with the slab held still, so by the reduced mass the stretch of a bond to one of its atoms is too low, by up to about half where that atom is much the lighter. Reactants and products are each at their lowest found, and apart, from runs that aren't among those timed here. For a metal complex that any cycle doses, a whole silane, H2, O2, O3 and N2O, that is only among the forms in which it lands from the gas. Atoms count as bonded within 1.22 times the sum of their covalent radii plus 0.1 Å, and hollows of different stacking aren't told apart.", "search": "The learned potential PET-MAD began 36 scans and 80 guesses with the bonds half made, and refined the lowest. Another learned potential climbed from 32 copies of the lowest tops. DFT tried 1 of the lowest paths, and a lower one may exist. Moves between sites and conformers are taken to be faster than the step. One calculator jumped between all these structures, which is the likely cause of any warning on its trajectory's energy.", "known_errors": ["Against 15 barriers of small molecules on Ru, Rh, Ir and NiAl, derived from measurements (three are those of functionals that match molecular beams, one of them RPBE), the mean absolute error was 0.41 eV (46% of the mean size) in rev-vdW-DF2, 0.50 (55%) in r²SCAN+rVV10, 0.35 (39%) in optB88-vdW and 0.16 (18%) in RPBE. On average rev-vdW-DF2 put the 7 from the gas 0.56 eV (77%) too low, the 5 splittings on the surface 0.29 eV (31%) too low and the 3 recombinations 0.28 eV (22%) too high. In rev-vdW-DF2, 29 differences between them of over 0.2 eV (0.87 on average) were 58% off, and 86% had the right sign. So rev-vdW-DF2 missed our pass mark (0.2 eV and 25%, with differences under 50% off and 85% right in sign). RPBE met it. Trends between faces are barely tested. No measured case had a halogen, a precursor or a large ligand, or was on Mo or a silicide.", "In all 26 whole reactions that were checked against tabulated enthalpies (of metal halides, carbonyls and RuO₄), all four methods put the way from the gaseous precursor to the film too far uphill, by a mean 1.6 to 1.9 eV a molecule (47% to 57% of the mean size). Their spread doesn't show this error, and how it's shared among the steps is unknown.", "A random 162 steps were searched again on PET-MAD alone, about three times as hard and from another seed. In rev-vdW-DF2 its top was over 0.1 eV lower (about 14% of a typical barrier) in 24, and that much higher in 11. Only 10 of the lower ones were converged saddles that lead to the products, and those were at most 0.5 eV lower.", "As a test of the program alone, VASP made r²SCAN+rVV10 single points on the same structures for 1099 steps of smaller fragments without spin. Its barriers differed from our DFT code's by a mean 0.004 eV (0.6% of their mean size), and by at most 0.03."], "outcome": "On the lowest proposed path DFT couldn't converge this step's saddle, so the barrier is only an estimate, which may be too high or too low. The top is no stationary point: DFT relaxed it with its reacting coordinates held where PET-MAD's path was highest, and with springs on any other bond within the adsorbate that was about to part. ", "reaction_energy_eV": {"rev-vdW-DF2": 0.19, "r²SCAN+rVV10": 0.2, "optB88-vdW": 0.16, "RPBE": 0.1, "range": "0.10 eV, 62% of their mean size (0.04 eV without RPBE)", "signs": "agree"}, "in_rev-vdW-DF2": {"apart": {"MoOCl4*": "Mo to 4 Mo; Cl to 2 Mo (×3); O to 3 Mo", "SiH3*": "Si to 6 Mo; H to 1 Mo (×2)", "MoOCl3*": "Mo to 5 Mo; Cl to 3 Mo; Cl to 2 Mo; Cl to 1 Mo; O to 2 Mo", "SiH3Cl*": "Si to 4 Mo; H to 1 Mo (×2); Cl to 1 Mo"}, "at_the_top": {"bonds_to_the_slab_Å": {"Mo1–Mo(s)": [2.47, 2.58, 2.64, 3.2, 3.32, 3.36], "Cl2–Mo(s)": [2.93], "Cl3–Mo(s)": [2.6, 2.68, 2.72], "Cl4–Mo(s)": [2.53], "Cl5–Mo(s)": [2.45, 2.59], "O6–Mo(s)": [2.08, 2.12, 2.13], "Si7–Mo(s)": [2.51, 2.56, 3.18], "H8–Mo(s)": [1.85, 2.06], "H10–Mo(s)": [1.85]}, "own_bonds_Å": {"Mo1–Cl3": 2.87, "Mo1–Cl4": 2.46, "Mo1–Cl5": 2.85, "Mo1–O6": 2.12, "Cl2–Si7": 2.14, "Si7–H8": 1.78, "Si7–H9": 1.5, "Si7–H10": 1.72}, "bader_charge_e": -2.94, "bader_charges_e": {"Mo1": 0.7, "Cl2": -0.73, "Cl3": -0.62, "Cl4": -0.6, "Cl5": -0.56, "O6": -1.12, "Si7": 1.58}, "work_function_eV": {"clean": 4.45, "with_it": 4.78}, "d_band_centre_of_the_bonded_atoms_when_clean_eV": -0.19, "largest_move_of_a_slab_atom_Å": 0.19, "wavenumbers_cm-1": "37i 57 70 82 85 98 106 115 137 154 171 173 187 203 241 273 290 367 422 426 441 481 531 594 771 926 947 1380 1468 2070"}}, "notes": ["Past the top further bonds part, to give MoOCl2* + SiH2Cl* + Cl* + H*, so the path doesn't end at the equation's products, and any backward rate follows only from detailed balance."], "run_times": ["a search for a fragment's poses with the learned potential PET-MAD (72 atoms): 441 s on 16 vCPUs (AMD EPYC).", "a search for a step's saddles with the learned potential PET-MAD (76 atoms): 2,024 s on 16 vCPUs (Intel Xeon).", "rev-vdW-DF2 search for a saddle and its ends in our DFT code, with the learned potential PET-MAD choosing the steps (76 atoms): 3,581 s on 16 vCPUs (AMD EPYC).", "rev-vdW-DF2 relaxation of a slab in our DFT code (66 atoms): 29 s on 16 vCPUs (AMD EPYC).", "rev-vdW-DF2 single point on a slab in our DFT code, with a search for lower electronic states, 3 runs (66 to 76 atoms): 16 to 581 s each on 16 vCPUs (AMD EPYC, Intel Xeon).", "r²SCAN+rVV10 single point on a slab in our DFT code, with a search for lower electronic states, 2 runs (66 to 76 atoms): 117 to 154 s each on 16 vCPUs (AMD EPYC).", "optB88-vdW single point on a slab in our DFT code, with a search for lower electronic states, 2 runs (66 to 76 atoms): 36 to 53 s each on 16 vCPUs (AMD EPYC).", "RPBE single point on a slab in our DFT code, with a search for lower electronic states, 2 runs (66 to 76 atoms): 34 to 169 s each on 16 vCPUs (AMD EPYC, Intel Xeon).", "searches for saddles and their ends with a learned potential, and not DFT (76 atoms): 39 s on one shared H100.", "rev-vdW-DF2 force constants of an adsorbate by finite differences in our DFT code, 2 runs (76 atoms): 921 to 1,496 s each on 16 vCPUs (Intel Xeon)."]}